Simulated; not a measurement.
{"formula": "Bi2Se", "space_group": "P-3m1", "property": "band gap", "method": {"name": "HSE06, without phonons or spin–orbit coupling, but for the values that name the coupling", "program": "dft", "known_error": "In our tests HSE06 closed several narrow gaps, of up to 0.3 eV, and an optical one of 0.75 eV. A zero can also be false where the real crystal has a lower symmetry."}, "notes": ["The calculation keeps the crystal's symmetry, so it could miss a gap that needs orbitals or charges to order, or atoms to pair."], "caution": "The crystal's structure or ground state is in some doubt; see the notes after the results.", "values": {"band_gap_eV": 0.0, "band_gap_with_spin_orbit_eV": 0.0}, "structure": {"cell": {"a": 4.219, "c": 24.126}, "sites": [["Bi", "2c", 0, 0, 0.1301], ["Bi", "2d", "1/3", "2/3", 0.054], ["Bi", "2d", "1/3", "2/3", 0.2937], ["Bi", "2d", "1/3", "2/3", 0.5378], ["Se", "2c", 0, 0, 0.3616], ["Se", "2d", "1/3", "2/3", 0.7774]], "relaxed_in": "r²SCAN+rVV10", "starting_structure": "a calculated one from the Materials Project"}, "ground_state": {"method": "r²SCAN+rVV10", "program": "dft", "energy_above_hull_meV_per_atom": 58, "band_gap_eV": 0.0, "band_gap_with_spin_orbit_eV": 0.0, "magnetic_order": "none"}, "notes_on_the_results": {"notes": ["When HSE06 is made self-consistent with spin–orbit coupling, there is still no gap.", "The remaining notes are on the crystal's structure and ground state.", "Learned potentials relaxed some other structures of this formula and put them higher, and DFT didn't calculate them, so one may still be lower."]}, "run_times": {"this_property": ["HSE06 single point with band energies (12 atoms, 98 k-points, bands at 7 k-points): 3.2 min on 16 vCPUs (AMD EPYC).", "r²SCAN+SOC single point with band energies (12 atoms, 144 k-points, with a search for the band edges over many further k-points): 4 s on one H100 GPU.", "HSE06+SOC single point with band energies (12 atoms, 98 k-points, bands at 3 k-points): 2.1 h on 16 vCPUs (Intel Xeon).", "r²SCAN single point, 2 runs (12 atoms): 11 s (36 k-points) and 15 s (288 k-points) on 4 vCPUs.", "r²SCAN single point with band energies (12 atoms, 200 k-points, bands at 100 k-points): 32 s on 4 vCPUs (Intel Xeon 6975P-C).", "Together these used 34 vCPU-hours and 4 s of an H100."]}}